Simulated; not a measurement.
{"defect": "a vacancy of O", "passivant": "Cl", "place": "0.5 Å into the amorphous InGaZnO₄ from interface 2, amorphous InGaZnO₄ over amorphous SiO₂", "stack": "amorphous SiO₂ on amorphous InGaZnO₄ (model 2)", "series": ["the passivants of one O vacancy (at O101, a vacancy of O) in a stack of amorphous SiO₂ on amorphous InGaZnO₄ (model 2), by the passivant"], "model": "The clean cell has 245 atoms and is 11.0 × 11.0 Å in the plane. It repeats 14 Å of amorphous InGaZnO₄ and 13 Å of amorphous SiO₂, with no vacuum. The periodic stack has 14 Å of amorphous InGaZnO₄ and 13 Å of amorphous SiO₂, with two abrupt interfaces and no hydrogen. Both glasses were melted and quenched together, with walls to keep their cations from mixing, on the learned potential NEP89, and then annealed on the learned potential PET-MAD, while a restraint kept the layers from polarising along the normal. This one was chosen from 8 that r²SCAN relaxed, by their energies, gaps, built-in fields and odd coordinations. r²SCAN aged it by keeping whichever of 280 local disturbances lowered it, and relaxed its atoms and its period at a fixed area. It is one model of many possible local structures.", "method": "Plane-wave PAW DFT in our DFT code, with waves that fade out about a cutoff of 510 eV and end at 561, the one k-point (¼, ¼, ¼) and 0.01 eV of Gaussian smearing. The meta-GGA r²SCAN and the screened hybrid HSE06 each relaxed all the atoms, at a fixed lattice. The learned potential PET-MAD, which knows no charge, relaxed 46 starts of the bare defect and 46 with the passivant, and proposed their forms. Rough neutral single points, and then the relaxed states' orbitals, suggested which charges could be stable with the Fermi level between about -0.7 and 4.2 eV on HSE06's scale below. No charge past ±4 was tried, nor past ±2 in a cell that differs from the clean one only by an O atom or an added H. r²SCAN relaxed the likeliest forms, and any that were built by rule, with the charge +2, +1 or 0 when bare and +1 or 0 with the passivant. In each charge that the bare defect or the passivated one held, it also relaxed any new form among the lowest two that another learned potential found from those forms and 32 or more distortions. For the bare and the passivated defect that search had two rounds, whose starts and forms are counted together, repeats included. The second had more and other distortions, and handed up to twice as many forms to r²SCAN. HSE06 relaxed the lowest of them, and further starts. Each charge's lowest state was then solved again with a free spin and a search for lower electronic states. A charge counts only if it stays at the defect, and its periodic images are removed by this study's own solution of Komsa and Pasquarello's model for layered dielectrics. The single points are only of the charges that HSE06 holds. So small a cell can't show a shallow level. A layer's band edges are calculated apart, in the same functional on a k-mesh, and lined up by the potential at its inner atoms. They are the bulk material's, and lack a thin layer's confinement, though a monolayer's are those of the lone sheet. A crystal's have r²SCAN's shift from spin–orbit coupling, which nothing else has, and a glass's lie in the tails of its bands. No energy has vibrations or temperature.", "known_errors": "Against 10 measured activation energies of H₂'s reaction with dangling bonds and of the H's loss, with zero-point terms, HSE06 was 0.35 eV off on average (16% of their size). That missed our marks, but beat predicting no change between like cases. The others' mean misses were: HISS 0.36 eV (17%), r²SCAN 0.39 eV (18%). At the Si and Ge of a channel, its barriers counted from H₂ in the gas were on average 0.33 eV too low (21%), and its energies to free an H atom 0.48 eV too high (18%). Some of the measured barriers count from H₂ dissolved in the oxide, which could move that first error by 0.1 eV (6%) either way. Those are all in Si, SiGe, SiC or SiO₂, and no other material's, passivant's or step's energy was checked. r²SCAN's anharmonic X–H stretches were on average 2.6% from 12 measured ones, some of them on free surfaces. That failed our check, as it did no better between like cases than predicting no change. Against 10 measured levels of dangling bonds at Si and SiC under SiO₂, HSE06 was 0.58 eV off on average (28% of the gap). That failed our check, as it did no better between like cases than predicting no change. On Si its +1/0 levels were on average 0.31 eV too low (28%), and its 0/−1 levels 0.13 eV too high (12%). On SiC those of a C adatom over a second-layer C, which may not be the measured centre, were 2.01 eV too high (62%). Against 46 measured levels of main-group defects in bulk crystals, placed in the middle of such stacks' channels, HSE06 gave a value for 43, and was 0.13 eV off on average (7% of the gap). That missed our marks, but beat predicting no change between like cases. Against 24 measured levels of transition metals placed likewise, HSE06 was 0.18 eV off on average (13% of the gap). That passed our check. Against 9 measured levels in insulators, which are less surely assigned, HSE06 gave a value for 7, and was 0.54 eV off on average (8% of the insulator's calculated gap), mostly too low. That missed our marks, but beat predicting no change between like cases. Against 36 measured valence offsets at insulators, HSE06 was 0.73 eV off on average (36% of their size), mostly too low. That missed our marks, but beat predicting no change between like cases. HSE06's isotropic hyperfine couplings were a median of 22% from 9 measured ones. That missed our marks, but beat predicting no change between like cases. This stack's HSE06 barrier for holes from amorphous InGaZnO₄ into amorphous SiO₂, as a mean over its interfaces, is 0.48 eV (30%) under one laboratory's measurement. A 4×4 k-mesh moved r²SCAN's formation energies of seven defects by up to 0.03 eV (about 1%) in a stack on Si that is 12 Å wide, and a Si vacancy's by 0.18 eV (about 5%) in one of 11 Å. The search for forms had one round unless the method says two, and it can miss a lower one, above all in a glass. After one round, a harder search put some charge over 0.1 eV lower in r²SCAN in 18 of 70 random defects, by 0.55 eV on average (19% of those formation energies) and up to 1.3. After two, a third round did so in 8 of 50 others, by 0.47 eV on average (23% of those formation energies) and up to 1.0. A state with fewer than two unpaired electrons had our DFT code's light search for lower electronic states, and its standard one lowered none of 180 such states. In 139 defects, VASP's r²SCAN levels on the same structures differed by 0.02 eV on average (0.8% of the first layer's HSE06 gap). In 73 cases drawn at random, a wider search from another seed found a passivated form over 0.1 eV lower in r²SCAN for 21, by up to 3.44 eV (74% of its binding energy). In 69 cases, VASP's r²SCAN binding energy on the same structures differed by 0.03 eV on average (0.5%).", "notes": ["In HSE06's charge +1 the passivated vacancy has moved or spread, by the test that the bare one has. Such a charge's energies and levels include that rearrangement.", "Where a charge has rebonded, that goes into its binding and reaction energies too.", "Bare: In HSE06's charge +2 every held start rebonded, so that the defect left the site at which it was made, or spread into the glass. A level to a charge that stayed includes that rearrangement, which needn't be undone when the carrier returns.", "Bare: No vacancy was annealed. An ionic glass can close up around an ionised one, so charge +2 may reach lower forms, which would raise its levels. In two bulk cells of amorphous IGZO, anneals gained 0.5 to 0.9 eV, though much of that may have been the glass's own ageing.", "Bare: A level within about 1 eV of an edge of amorphous InGaZnO₄ may be that of a carrier which the glass traps by itself, beside the defect.", "Bare: At a level outside the gap of amorphous InGaZnO₄, one of the two charges would in time give its carrier to those bands. It stays at the defect here, since this thin cell's gap is wider or its own atoms hold it.", "With the passivant: In HSE06 these atoms have left their sites in the clean stack, by up to 2.0 Å: in charge +1, O100 and O196. The energies and levels of such a charge include that rearrangement.", "With the passivant: Other charges were tried only in r²SCAN, which gave none that HSE06 took up. This cell can't show a shallow level.", "Bare: In HSE06's charge +2 the atoms that have moved or rebonded reach nearly or right across the cell, so that form may need its own periodic images. "], "conventions": "Edges, levels and orbitals count from each functional's own valence edge of amorphous InGaZnO₄, where that layer comes nearest to the bare defect. A built-in field makes that edge vary with depth, which moves any energy that changes the charge. A binding energy is what it takes to remove the passivant, and a reaction energy is negative where passivation gives energy off. An energy at an edge or at mid-gap has the Fermi level there in amorphous InGaZnO₄, and each defect in its lowest held charge. Atoms keep their numbers in the clean stack, added ones follow those, and z runs across the layers. Each near atom is at its periodic image nearest the defect, so a bond may cross the cell's edge. An IAO charge is an atom's charge in our DFT code's intrinsic atomic orbitals.", "band_edges_eV": {"HSE06": {"amorphous InGaZnO₄": {"valence": 0.0, "conduction": 2.62}, "amorphous SiO₂": {"valence": -0.73, "conduction": 6.74}}, "HISS": {"amorphous InGaZnO₄": {"valence": 0.0, "conduction": 3.55}, "amorphous SiO₂": {"valence": -0.87, "conduction": 7.67}}, "TASK": {"amorphous InGaZnO₄": {"valence": 0.0, "conduction": 2.47}, "amorphous SiO₂": {"valence": -0.93, "conduction": 7.56}}, "r²SCAN": {"amorphous InGaZnO₄": {"valence": 0.0, "conduction": 1.51}, "amorphous SiO₂": {"valence": -0.71, "conduction": 5.66}}}, "binding_energy_eV": {"against a free Cl atom": {"with both in charge +1": {"HSE06": 5.01, "HISS": 5.1, "r²SCAN": 5.21}, "at the valence edge": {"r²SCAN": 1.72}, "at mid-gap": {"r²SCAN": 2.47}, "at the conduction edge": {"HSE06": 3.12, "HISS": 3.6, "r²SCAN": 3.23}}}, "reaction_energy_at_mid-gap_eV": {"exchanging atoms with Cl₂ molecules": {"r²SCAN": -1.17}, "from HCl, giving off 1/2 H₂": {"r²SCAN": -0.21}}, "effect on the gap of amorphous InGaZnO₄": {"bare, it has the charge +2 across the gap, as a fixed charge or an ionised donor; with the passivant, it has the charge +1 across the gap, as a fixed charge or an ionised donor": ["HSE06", "HISS", "r²SCAN"]}, "lowest_held_charges_as_the_Fermi_level_rises_through_that_gap": {"bare": {"HSE06": ["+2"], "HISS": ["+2"], "TASK": ["+2", "0"], "r²SCAN": ["+2"]}, "passivated": {"HSE06": ["+1"], "HISS": ["+1"], "r²SCAN": ["+1"]}}, "charge_transition_levels_eV": {"bare": {"+2/+1, which are never the lowest together in HSE06": {"HSE06": 4.51, "HISS": 5.05, "TASK": 3.73, "r²SCAN": 3.5}, "+2/0": {"HSE06": 3.15, "HISS": 3.67, "TASK": 2.37, "r²SCAN": 2.31}, "+1/0, which are never the lowest together in HSE06": {"HSE06": 1.79, "HISS": 2.29, "TASK": 1.01, "r²SCAN": 1.12}}, "passivated": "No deep level was found."}, "agreement_of_the_functionals": {"spread_of_the_binding_energy_at_mid-gap": "0.66 eV, or 36% of HSE06's binding energy", "all_give_the_reaction_with_the_elements_one_sign": true, "all_give_one_effect_on_the_gap": true}, "bare_at_mid-gap_in_HSE06": [{"charge": "+2", "net_spin_moment_mu_B": 0, "atoms": [{"atom": "Si161", "bonds_angstrom": {"O201": 1.609, "O137": 1.632, "O100": 1.642, "O223": 1.649}, "bond_angles_degrees": [107.4, 107.6, 108.2, 109.7, 111.0, 112.8], "iao_charge": 1.78, "iao_charge_in_the_clean_stack": 1.76}, {"atom": "In31", "bonds_angstrom": {"O124": 2.099, "O227": 2.11, "O217": 2.124, "O68": 2.124, "O206": 2.361, "O196": 2.446}, "iao_charge": 1.23, "iao_charge_in_the_clean_stack": 1.27}, {"atom": "In39", "bonds_angstrom": {"O236": 2.05, "O70": 2.104, "O84": 2.126, "O231": 2.214, "O68": 2.233}, "iao_charge": 1.23, "iao_charge_in_the_clean_stack": 1.23}, {"atom": "O100", "bonds_angstrom": {"Si161": 1.642, "Si162": 1.645}, "bond_angles_degrees": [148.3], "iao_charge": -0.92, "iao_charge_in_the_clean_stack": -0.93}, {"atom": "Zn53", "bonds_angstrom": {"O135": 1.9, "O227": 2.002, "O73": 2.035, "O139": 2.264}, "bond_angles_degrees": [89.2, 93.7, 99.1, 109.3, 115.0, 141.4], "iao_charge": 1.54, "iao_charge_in_the_clean_stack": 1.53}, {"atom": "O68", "bonds_angstrom": {"Ga2": 1.959, "In31": 2.124, "In39": 2.233}, "bond_angles_degrees": [85.2, 123.4, 141.7], "iao_charge": -0.9, "iao_charge_in_the_clean_stack": -0.94}, {"atom": "Zn59", "bonds_angstrom": {"O71": 1.971, "O119": 1.981, "O86": 2.131, "O131": 2.252}, "bond_angles_degrees": [75.5, 109.1, 110.4, 112.8, 118.2, 126.3], "iao_charge": 1.53, "iao_charge_in_the_clean_stack": 1.53}, {"atom": "O109", "bonds_angstrom": {"Ga3": 1.868, "In25": 2.173, "In38": 2.185}, "bond_angles_degrees": [93.7, 122.1, 136.0], "iao_charge": -0.85, "iao_charge_in_the_clean_stack": -0.9}], "distances_across_the_defect_angstrom": {"In31–In39": 4.12, "Si161–In39": 4.2, "Si161–In31": 4.57}, "new_bonds_angstrom": {"In31–O196": 2.45, "In31–O206": 2.36, "In31–O227": 2.11, "Zn47–O70": 2.18, "Zn53–O139": 2.26, "Zn59–O131": 2.25, "O100–Si161": 1.64}, "broken_bonds_angstrom": {"In31–O100": 3.3, "Zn53–O68": 2.46, "Zn59–O109": 2.63}, "largest_move_of_a_host_atom_angstrom": {"within 5 Å": 2.03, "beyond": 1.37}, "included_correction_for_periodic_images_eV": 0.32}], "passivated_in_HSE06": [{"charge": "+1", "net_spin_moment_mu_B": 0, "atoms": [{"atom": "Cl246", "bonds_angstrom": {"In39": 2.535, "In31": 2.622, "In21": 2.722}, "bond_angles_degrees": [84.0, 93.9, 94.6], "iao_charge": -0.19}, {"atom": "In31", "bonds_angstrom": {"O68": 2.125, "O124": 2.144, "O227": 2.145, "O217": 2.146, "O196": 2.366, "Cl246": 2.622}, "iao_charge": 1.18, "iao_charge_in_the_clean_stack": 1.27}, {"atom": "O100", "bonds_angstrom": {"Si162": 1.63, "Si161": 1.648}, "bond_angles_degrees": [159.2], "iao_charge": -0.92, "iao_charge_in_the_clean_stack": -0.93}], "new_bonds_angstrom": {"In21–Cl246": 2.72, "In31–O196": 2.37, "In31–O227": 2.14, "In31–Cl246": 2.62, "In39–Cl246": 2.54, "Zn47–O70": 2.21, "O100–Si161": 1.65}, "broken_bonds_angstrom": {"In31–O100": 3.4}, "largest_move_of_a_host_atom_angstrom": {"within 5 Å": 1.98, "beyond": 1.34}, "included_correction_for_periodic_images_eV": 0.08, "near_atoms_angstrom": {"Cl246": [0.0, 0.0, 0.0], "In39": [1.26, -1.16, 1.87], "In31": [1.96, 1.64, -0.58], "In21": [-0.86, 2.04, 1.59], "O223": [-1.77, -1.41, -1.57], "Si161": [-0.29, -1.86, -2.16], "O100": [-0.61, -2.73], "O217": [0.26, 2.88, -0.14], "O231": [0.16, 2.85], "O68": [2.53, 0.79, 1.28], "O137": [0.43, -2.81, -1.05], "O74": [-2.65, 1.74, 0.72], "O70": [-0.15, -2.73, 2.2], "O196": [1.1, 2.0, -2.75], "O236": [2.72, -2.17, 0.83], "O124": [3.35, 0.35, -1.58], "O219": [-3.05, -1.21, 1.84], "Si162": [1.09, 0.61, -3.7], "O227": [3.04, 3.24, 0.37]}}], "higher_forms_with_the_passivant": {"charge +1": {"r²SCAN": [{"eV_higher": 0.98, "net_spin_moment_mu_B": 0, "new_bonds_angstrom": {"In31–O227": 2.2, "In31–Cl246": 2.84, "In39–Cl246": 2.68, "Zn47–O70": 2.24, "Si161–Cl246": 2.09}}]}}, "charges_tried_and_not_held_with_the_passivant": {"r²SCAN": {"0": "an electron lay in the stack's own empty states, wholly or in part"}}, "run_times": ["r²SCAN relaxation in our DFT code, 28 runs (244 to 245 atoms): 64 to 521 s each on 16 vCPUs (AMD EPYC, AMD EPYC 9R45, Intel Xeon).", "search of the defect's forms with the learned potential PET-MAD, 4 runs (244 to 245 atoms): 166 to 824 s each on 16 vCPUs (AMD EPYC, Intel Xeon).", "r²SCAN single point with a search for lower states in our DFT code, 6 runs (244 to 245 atoms): 119 to 246 s each on 16 vCPUs (AMD EPYC).", "r²SCAN rough single points on the proposed forms in our DFT code, 7 runs (244 to 245 atoms): 35 to 109 s each on 16 vCPUs (AMD EPYC, Intel Xeon).", "relaxations with a learned potential, and not DFT, 8 runs (244 to 245 atoms): 8 to 22 s each on one shared H100.", "HSE06 relaxation in our DFT code, 2 runs (245 atoms): 475 to 499 s each on 16 vCPUs (AMD EPYC, Intel Xeon).", "HSE06 single point with a search for lower states in our DFT code, 2 runs (244 to 245 atoms): 36 to 54 s each on one H200.", "HSE06 relaxation in our DFT code, 2 runs (244 atoms): 22 to 33 s each on one H200.", "HSE06 relaxation in our DFT code (244 atoms): 18 s on one H100.", "HSE06 single point with a search for lower states in our DFT code, 2 runs (244 atoms): 37 to 38 s each on one H100.", "HISS single point with a search for lower states in our DFT code, 2 runs (244 atoms): 55 to 57 s each on one H100.", "HISS single point with a search for lower states in our DFT code, 2 runs (244 to 245 atoms): 61 s each on one H200.", "TASK single point with a search for lower states in our DFT code, 4 runs (244 to 245 atoms): 170 to 252 s each on 16 vCPUs (AMD EPYC).", "HSE06 single point with a search for lower states in our DFT code (245 atoms): 651 s on 32 vCPUs (AMD EPYC).", "HISS single point with a search for lower states in our DFT code (245 atoms): 1,896 s on 32 vCPUs (AMD EPYC 9755)."]}